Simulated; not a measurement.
{"step": "Si2Cl6* → 2 SiCl3*", "covered_by": "Br*, 8 in the cell, or 5.2 a nm²", "face": "NbSi₂(10-12)", "about": "Part of a network of reactions for the thermal atomic layer deposition of NbSi2 on itself. The slab was cut from the crystal at rev-vdW-DF2's lattice (a = 4.810, c = 6.607 Å), and is 7.6 Å thick, with its lowest 52% of atoms held and Si outermost. In rev-vdW-DF2 it had the lowest surface energy, by only 1 to 3%, of 24 endings of 6 low-index faces that aren't polar, each in its smallest cell, at chemical potentials midway between those of the film's equilibria with its two neighbouring solids. In rev-vdW-DF2's tests of this slab with Cl, CO and an adatom, a finer k-mesh than the energies' moved an energy of adsorption by up to 0.006 eV (0.5%), a wider cell (where the site was the same) by 0.01 eV (1.0%), and more held layers by 0.03 eV (2.5%), where the percentages are of those energies' mean size.", "method": "Plane-wave PAW DFT in our DFT code. rev-vdW-DF2 made the structures and vibrations, from starts that learned potentials proposed, and r²SCAN+rVV10, optB88-vdW and RPBE are single points on those structures. optB88-vdW is close kin to rev-vdW-DF2, so their agreement shows little. RPBE has no dispersion, so it binds large fragments too weakly, to the slab and to each other. A star marks what is adsorbed. Energies are electronic, with no zero-point energy unless they say so. PET-MAD ran with D3 dispersion. The slab is Nb27Si60, with its lowest 45 atoms held, in a cell of 1.53 nm² by 27.5 Å, with a dipole correction. Its k-mesh is 2×2 shifted for structures and 3×3 shifted for energies, which are extrapolated from a Gaussian smearing of 0.2 eV. Each energy had a search for lower electronic states. rev-vdW-DF2's also tested for a magnet, and the other methods have spin only where it found one. In a bond or a structure the slab's atoms are marked (s) and the layer's (l), and z is from the slab's highest atom under the layer alone. Atoms count as bonded within 1.22 times the sum of their covalent radii plus 0.1 Å, and hollows of different stacking aren't told apart. Wavenumbers are with the slab held still, so by the reduced mass the stretch of a bond to one of its atoms is too low, by up to about half where that atom is much the lighter. The layer is held still too, so the stretch of a heavy atom's bond to one of its light atoms can be several times too low. The layer's copies are spectators, and whatever the equation names is added to them. Every structure has that same count, which stay whole on the slab but are arranged anew, and its energy is taken against the layer alone, as its own search arranged it, which needn't be the lowest way. What is added can squeeze the spectators into the rest of a small cell, which can cost more than on a wide face at this coverage. Only a metal atom that is added, bare or in a complex, may bond to spectators, and not if one of its ligands is their like. Any other bond to one counts as another species, and so as another step. Whether such a layer would form, or last at a process's temperature, isn't tested here. Each reactant and product is at its lowest found, in a cell of its own with the whole layer. But Si2Cl6* was sought by landing the free molecule, so a lower form may lie behind a barrier. A path may pass through such a form, and the values still count from the given one.", "the_layer_alone_in_rev-vdW-DF2": {"copies_by_their_bonds": {"Br to 1 Nb and 1 Si": 6, "Br to 1 Si": 2}}, "search": "The learned potential PET-MAD began 36 scans and 80 guesses with the bonds half made, tried tops in 32 further arrangements of the spectators, and refined the lowest. DFT tried 1 of its lowest paths, and a lower one may exist. Moves between sites, of the spectators too, are taken to be faster than the step.", "known_errors": ["Against 15 barriers of small molecules on Ru, Rh, Ir and NiAl, derived from measurements (three are those of functionals that match molecular beams, one of them RPBE), the mean absolute error was 0.41 eV (46% of the mean size) in rev-vdW-DF2, 0.50 (55%) in r²SCAN+rVV10, 0.35 (39%) in optB88-vdW and 0.16 (18%) in RPBE. On average rev-vdW-DF2 put the 7 from the gas 0.56 eV (77%) too low, the 5 splittings on the surface 0.29 eV (31%) too low and the 3 recombinations 0.28 eV (22%) too high. In rev-vdW-DF2, 29 differences between them of over 0.2 eV (0.87 on average) were 58% off, and 86% had the right sign. So rev-vdW-DF2 missed our pass mark (0.2 eV and 25%, with differences under 50% off and 85% right in sign). RPBE met it. Trends between faces are barely tested. No measured case had a halogen, a precursor or a large ligand, or was on Mo or a silicide.", "That check is of clean faces. Among spectators only two values were checked, water's binding among O on Ru and CO's barrier to burning among O on Rh (with 0.44 of a layer, against the measured 0.5), and the mean absolute error was 0.18 eV (20% of the mean size) in rev-vdW-DF2, 0.33 (37%) in r²SCAN+rVV10, 0.18 (21%) in optB88-vdW and 0.27 (30%) in RPBE. These are too few for a pass.", "A lower arrangement may exist. A fragment that is no step's reactant has seldom had such a start.", "Of 161 random states and tops on covered faces, a search twice as long from another seed found one lower by over 0.1 eV for 29 (18%), by 1.12 eV at most, and only a higher one for 25. It found one for 1 of the 2 that had none.", "In 14 random cases with no spin in the narrower cells, VASP's r²SCAN+rVV10 gave the saddles' heights over their two ends within 0.008 eV of this program's on average (1.0% of their mean size), and 0.04 eV at worst."], "outcome": "The top is a saddle that was converged on DFT's forces, with a negative curvature along its mode. DFT relaxations from its two sides gave the structures before and after it. Those could stop at 0.05 eV/Å, so either may be a shelf and no true minimum.", "top_above_the_reactants_eV": {"covered": {"rev-vdW-DF2": 1.52, "r²SCAN+rVV10": 1.6, "optB88-vdW": 1.55, "RPBE": 2.02, "range": "0.50 eV, 30% of their mean size (0.08 eV without RPBE)"}}, "top_above_the_free_molecule_eV": {"covered": {"rev-vdW-DF2": 0.97, "r²SCAN+rVV10": 1.03, "optB88-vdW": 0.81, "RPBE": 2.42, "range": "1.61 eV, 123% of their mean size (0.22 eV without RPBE)", "signs": "agree"}}, "rates": {"about": "By transition-state theory, at kT/h over the highest in free energy of the top and the two sides, with no tunnelling, diffusion or count of equivalent paths. Where two fragments meet, a constant is per site, and is to be multiplied by both coverages. The adsorbate's atoms vibrate harmonically on a rigid slab, with imaginary modes and those under 50 cm⁻¹ raised to that, which understates the entropy of what is loosely bound. They leave out the layer's own vibrations and the entropy of its arrangements. The products apart have no energy here, so no rise to them is counted.", "°C": [200, 300, 400], "forward": {"rev-vdW-DF2_zero_point_change_to_the_top_eV": -0.04, "rev-vdW-DF2_prefactor_over_the_top_at_300_°C_per_s": "2.0e+12", "log10_rate_constant_per_s": {"rev-vdW-DF2": [-3.5, -0.7, 1.3], "r²SCAN+rVV10": [-4.3, -1.4, 0.7], "optB88-vdW": [-3.8, -1.0, 1.1], "RPBE": [-8.8, -5.1, -2.5], "range": [5.3, 4.4, 3.8], "range_without_RPBE": [0.8, 0.7, 0.6]}}, "from_the_gas": {"about": "Of an ideal gas that is trapped at every collision, and then either leaves or takes this step, on 15 sites a nm². It assumes a free way to where the path begins, which may be a ready hole in the layer, so the real chance may be orders of magnitude lower.", "collisions_per_site_and_s_at_10_Pa": [4900.0, 4500.0, 4100.0], "log10_chance_per_collision_if_the_way_in_is_free": {"rev-vdW-DF2": [-15.2, -13.2, -11.8], "r²SCAN+rVV10": [-15.8, -13.7, -12.2], "optB88-vdW": [-13.5, -11.8, -10.6], "RPBE": [-30.6, -25.9, -22.6], "range": [17.1, 14.1, 12.0], "range_without_RPBE": [2.3, 1.9, 1.6]}}}, "in_rev-vdW-DF2": {"apart": {"Si2Cl6*": "it lies clear of the slab"}, "along_the_path": {"before": {"eV_against_the_top_on_the_structures_mesh": -1.46, "parting_Si2–Si5_Å": 2.34, "bonded": "it lies clear of the slab"}, "top": {"eV_against_the_top_on_the_structures_mesh": 0.0, "parting_Si2–Si5_Å": 2.82, "bonded": "Si to 1 Si"}, "after": {"eV_against_the_top_on_the_structures_mesh": -0.33, "parting_Si2–Si5_Å": 3.92, "bonded": "Si to 1 Si"}}, "at_the_top": {"bonds_to_the_slab_Å": {"Si2–Si(s)": [2.4]}, "own_bonds_Å": {"Cl1–Si2": 2.09, "Si2–Cl3": 2.1, "Si2–Cl4": 2.1, "Si2–Si5": 2.82, "Si5–Cl6": 2.06, "Si5–Cl7": 2.07, "Si5–Cl8": 2.07}, "bader_charge_e": -0.26, "bader_charges_e": {"Cl1": -0.71, "Si2": 1.93, "Cl3": -0.7, "Cl4": -0.71, "Si5": 2.06, "Cl6": -0.71, "Cl7": -0.71, "Cl8": -0.71}, "work_function_eV": {"the_layer_alone": 4.96, "with_it": 5.57}, "moment_of_the_cell_μB": 0.76, "wavenumbers_cm-1": "202i 13 16 27 53 63 71 84 88 103 122 124 136 148 153 171 173 237 352 412 500 507 544 547", "to_the_nearest_spectators_Å": ["Cl1–Br(l) 3.29", "Cl4–Br(l) 3.35", "Cl4–Br(l) 3.48"], "structure_Å": "Cl1 0.00 0.00 2.79; Si2 -1.69 1.17 2.37; Cl3 -1.55 3.17 2.99; Cl4 -3.45 0.04 2.56; Si5 -1.94 0.90 5.16; Cl6 -0.32 1.73 6.14; Cl7 -3.65 1.87 5.79; Cl8 -2.07 -1.08 5.72; Si(s) -1.78 1.57 0.00; Br(l) 2.84 0.37 1.18; Br(l) -4.94 -2.93 2.14; Br(l) -4.95 3.02 1.56"}}, "notes": ["The clean face's top is no saddle.", "The two faces' tops are bound in unlike ways, so their difference includes a change of path.", "In RPBE the reactant lies above the free molecule at this structure, so barriers and rates from that state mean little there."], "doubts": ["Some of these results are doubtful; see the notes after them."], "notes_on_the_results": {"doubts": ["Si2Cl6*, with the layer, moves an atom of the slab by about 0.77 Å, so it doesn't simply lie on the face as that was cut.", "Past the top one product has yet to bond to the surface. DFT didn't follow the rest of the way, so the barrier may be too low."]}, "run_times": ["a search for a fragment's layers with the learned potential PET-MAD (109 atoms): 3,248 s on 16 vCPUs (AMD EPYC).", "anneals by molecular dynamics, and relaxations with a learned potential, and not DFT (95 atoms): 100 s on one shared H100.", "relaxations with a learned potential, and not DFT (95 atoms): 2 s on one shared H100.", "rev-vdW-DF2 relaxation of a slab in our DFT code, 5 runs (95 atoms): 89 to 171 s each on 16 vCPUs (AMD EPYC, Intel Xeon).", "rev-vdW-DF2 single point on a slab in our DFT code, with a search for lower electronic states, 4 runs (95 to 103 atoms): 86 to 305 s each on 16 vCPUs (AMD EPYC, Intel Xeon).", "a search for a fragment's poses with the learned potential PET-MAD (95 atoms): 624 s on 16 vCPUs (AMD EPYC).", "a search for a step's saddles with the learned potential PET-MAD, 2 runs (95 to 103 atoms): 4,407 to 5,091 s each on 16 vCPUs (AMD EPYC, Intel Xeon).", "a search for a fragment's poses among spectators with the learned potential PET-MAD (103 atoms): 637 s on 16 vCPUs (AMD EPYC).", "rev-vdW-DF2 search for a saddle and its ends in our DFT code, with the learned potential PET-MAD choosing the steps, 2 runs (103 atoms): 1,364 to 8,274 s each on 16 vCPUs (AMD EPYC, Intel Xeon).", "r²SCAN+rVV10 single point on a slab in our DFT code, with a search for lower electronic states (95 atoms): 137 s on 16 vCPUs (AMD EPYC).", "optB88-vdW single point on a slab in our DFT code, with a search for lower electronic states (95 atoms): 82 s on 16 vCPUs (Intel Xeon).", "RPBE single point on a slab in our DFT code, with a search for lower electronic states (95 atoms): 33 s on 16 vCPUs (AMD EPYC).", "rev-vdW-DF2 relaxation of a held top in our DFT code, with the learned potential PET-MAD choosing the steps (103 atoms): 75 s on 16 vCPUs (AMD EPYC).", "r²SCAN+rVV10 single point on a slab in our DFT code, with a search for lower electronic states, 2 runs (103 atoms): 259 to 660 s each on 32 vCPUs (AMD EPYC, Intel Xeon).", "optB88-vdW single point on a slab in our DFT code, with a search for lower electronic states, 2 runs (103 atoms): 144 to 485 s each on 32 vCPUs (AMD EPYC, Intel Xeon).", "RPBE single point on a slab in our DFT code, with a search for lower electronic states, 2 runs (103 atoms): 135 to 184 s each on 32 vCPUs (AMD EPYC, Intel Xeon).", "rev-vdW-DF2 force constants of an adsorbate by finite differences in our DFT code, 4 runs (103 atoms): 574 to 1,400 s each on 16 vCPUs (Intel Xeon).", "rev-vdW-DF2 single point on a slab in our DFT code, with a search for lower electronic states (103 atoms): 167 s on 32 vCPUs (AMD EPYC)."]}